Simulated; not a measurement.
{"formula": "LaTa3O9", "space_group": "C2/m", "property": "point defect", "of": {"defect": "interstitial Ta"}, "method": {"name": "DD-RSH-CAM supercell at one k-point, with the atoms held where r²SCAN left them after a search in PBEsol, and corrected for its size", "program": "VASP 6.6.1, with our DFT code for the band gap and the permittivities, and pydefect 0.10.1 for the correction"}, "notes": ["Charges from +5 to +1 were calculated, in a supercell of 78 atoms whose images lie 9.7 Å apart. There, at one mean-value k-point, away from Γ, VASP relaxed 13 defect structures with PBEsol, and then, with r²SCAN, the best at each charge that the defect held. A relaxation stops, often at its first step in the second functional, once it is predicted to gain under 4 meV more in the first or 8 meV in the second, and that gain is counted. One that runs out of steps may have up to 50 meV left. The size correction (after Kumagai and Oba) uses a static permittivity of 58 to 131 by axis.", "VASP then ran DD-RSH-CAM on six of the defect's structures and on the perfect cell, with the atoms held. Those are the states that were stable in r²SCAN or might become so, with any other spin that lay lowest in PBEsol but that neither of the two could hold, and the hybrid hasn't tested any other charge. The valence-band top is the perfect cell's highest level, moved by r²SCAN's step from its k-point to the true top, and the gap of 4.9 eV is DD-RSH-CAM's by our DFT code. These values leave out spin–orbit coupling, which narrows the ground state's gap by 0.05 eV. DD-RSH-CAM's share of exact exchange falls from 100% at short range to 21% at long range, which is the inverse of the crystal's electronic permittivity, and is half way between at 0.4 Å. Where a band edge is made of d levels whose shell isn't full, DD-RSH-CAM's gap can be far too wide: by 1 to 3 eV in the monoxides from MnO to NiO (Liu et al., 2020, J. Phys.: Condens. Matter 32, 015502). In our tests it is 0.7 eV too wide in TiO₂, whose shell is empty, and in LiCoO₂, whose cobalt has no moment, it is 6.5 eV where HSE06 gives 4.2.", "Each charge's spin was chosen at a k-point that splits degenerate levels, and in PBEsol unless another came close there, so a higher one may be the true one. Only its likeliest places were calculated, so a lower one may have been missed. Only the nearest neighbours are listed, so longer bonds may be left out.", "The remaining notes are on the crystal's structure and ground state.", "The gap in r²SCAN is typically 20 to 30% too narrow, by our tests."], "caution": "Some of these results are doubtful; see the notes after them.", "structure": {"cell": {"a": 16.651, "b": 5.541, "c": 9.689, "beta": 125.02}, "sites": [["La", "4i", 0.1681, 0, 0.0008], ["Ta", "4i", 0.0846, 0, 0.2518], ["Ta", "4i", 0.2473, 0, 0.734], ["Ta", "4i", 0.424, 0, 0.26], ["O", "2a", 0, 0, 0], ["O", "2d", 0, 0.5, 0.5], ["O", "4i", 0.1656, 0, 0.4963], ["O", "4i", 0.3248, 0, 0.0004], ["O", "8j", 0.0091, 0.2406, 0.7673], ["O", "8j", 0.165, 0.2412, 0.233], ["O", "8j", 0.1734, 0.2495, 0.7703]], "relaxed_in": "r²SCAN", "starting_structure": "a calculated one from the Materials Project"}, "values": {"host_band_gap_eV": 4.93, "stable_charges": null, "transition_levels": [{"charges": "+5/+4", "above_valence_band_eV": 3.77, "below_conduction_band_eV": 1.16}, {"charges": "+4/+1", "above_valence_band_eV": null, "below_conduction_band_eV": null}, {"charges": "+1/0", "above_valence_band_eV": null, "below_conduction_band_eV": null}]}, "ground_state": {"method": "r²SCAN", "program": "our DFT code", "energy_above_hull_meV_per_atom": 16, "magnetic_order": "none"}, "notes_on_the_results": {"notes": ["As the Fermi level rises through the gap, the defect's charge seems to go from +5 to +4, then +1, then 0. (+5/+4) lies 3.77 eV above the valence-band top and 1.16 eV below the conduction-band bottom. (+4/+1) isn't settled: at a charge of +3, a further electron may well be held like the one before it, but this method can't show by how much. The charge of +1 may not be stable at all, since the state at a charge of +2 may lie lower. (+1/0) isn't settled: at a charge of 0, its electron might trap itself in so polar a crystal, and no distortion that would trap it was calculated. It isn't known whether the defect can turn negative.", "Counting from the valence-band top, the study from r²SCAN's energies, in HSE06's gap of 3.8 eV, has (+5/+4) at 2.95 eV; (+4/+3) not settled; (+3/+2) not settled; (+2/+1) not settled; (+1/0) not settled. That puts (+5/+4) 0.84 eV below HSE06's conduction-band bottom. That study's energy at a charge of +4 isn't plain r²SCAN's, whose self-interaction tends to spread a carrier. The trapped electron's energy is taken from its orbital, as calculated in the same structure without that carrier. Not all of that study's levels are settled.", "At a charge of +4, with one unpaired electron and 91% of the atoms' spin on one Ta, it has 7 O at 2.10 to 2.32 Å. At a charge of +1, it has 5 O at 1.98 to 2.22 Å. At a charge of +5, it has 7 O at 2.01 to 2.22 Å.", "At a charge of +1, DD-RSH-CAM leaves a force of 0.9 eV/Å, net of any in the perfect cell, on an atom, so that state might gain up to some tenths of an eV by relaxing. With self-interaction taken out, the study in r²SCAN traps an electron 0.84 eV from the conduction-band bottom, at a charge of +4. Methods can differ by half an eV or more on such a carrier, even on one structure.", "Where Ta has a partly filled d or f shell, its levels are less sure, since its structures and spins come from semilocal functionals, and a hybrid too can misplace such a shell. At a charge of +5 the correction for the cell's size is 1.2 eV. It takes the charge as a point, and hasn't been tested here at so high a charge, so what rests on that state is less sure than usual.", "These further numbers aren't settled. By DD-RSH-CAM's own states, at +5, +4, +2 and +1, (+4/+1) lies 0.06 eV below the conduction-band bottom.", "The remaining notes are on the crystal's structure and ground state.", "The crystal lies 16 meV per atom above another structure of this formula, one built by analogy with a form of PrTa₃O₉, in space group P2_1/m.", "Another structure of this formula, a measured one (COD 1540895) in space group Pnma, lies 12 meV per atom below the crystal."], "on_the_method": {"known_error": "This sort of defect wasn't checked systematically, but donors' levels deeper than 0.1 eV were 0.4 eV from measured ones on average, and anion vacancies' 0.2 eV."}}, "run_times": {"this_property": ["Our DFT code, r²SCAN DFPT permittivity and Born charges with their ground state (26 atoms, 36 k-points, further k-points of its own for the field's response): 63 s on 16 vCPUs (AMD EPYC).", "Our DFT code, RPA@r²SCAN dielectric matrix at one q-point with its ground state (26 atoms, 3 k-points, 1,527 empty bands, 150 eV screening cutoff): 52 s on 16 vCPUs (AMD EPYC).", "Our DFT code, DD-RSH-CAM single point (26 atoms, 36 k-points): 3.9 min on 16 vCPUs (AMD EPYC).", "Our DFT code, DD-RSH-CAM's screened stand-in single point with band energies (26 atoms, 36 k-points, bands at 4 k-points): 5.2 min on 16 vCPUs (AMD EPYC).", "Our DFT code, r²SCAN single point (26 atoms, 36 k-points): 16 s on 4 vCPUs (AMD EPYC).", "Our DFT code, HSE06 single point with band energies (26 atoms, 36 k-points, bands at 4 k-points): 4.8 min on 16 vCPUs (AMD EPYC).", "Our DFT code, r²SCAN single point with band energies (26 atoms, 72 k-points, bands at 4 k-points): 10 s on 16 vCPUs (AMD EPYC).", "Our DFT code, r²SCAN DFPT Γ-point phonons, permittivity and Born charges with their ground state (26 atoms, 36 k-points, further k-points of its own for the field's response): 1.9 min on 16 vCPUs (AMD EPYC).", "Our DFT code, r²SCAN DFPT Γ-point phonons with their ground state (26 atoms, 108 k-points): 2.4 min on 16 vCPUs (AMD EPYC).", "pydefect, finite-size charge corrections, 31 runs: 2 to 6 s each on 4 vCPUs, summing to 81 s.", "Its runs, timed or not, include those on the perfect crystal, and the semilocal search for the defect's structures."]}}